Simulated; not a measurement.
{"material": "amorphous WO₃", "defect": "holes trapped by the film itself, singly and as a closed-shell pair", "method": "These results are calculated by density functional theory, in the hybrid HSE06 unless a key names another functional. The film is modelled by 6 periodic cells, with no surface, which were chosen from 7 for a low energy and a wide gap. First the learned potential PET-MAD-S 1.6 quenched them from the melt at about 70 K/ps, with springs to keep hot anions from pairing. r²SCAN then aged each by keeping whichever of over 100 local disturbances lowered it, and r²SCAN+rVV10 relaxed it to zero stress. Plain r²SCAN then relaxed its atoms once more. Each site is one cell, with the deepest trap that was found in it at each charge. A pair can lie elsewhere than a single carrier, or switch several bonds, so U needn't be one trap's. Our plane-wave PAW DFT code relaxed each charge at fixed volume and spin, first in r²SCAN (500 eV) from distorted starts and from the neighbouring charges' structures, and then in HSE06 (450 eV) from the best of those, at Γ. Spin–orbit coupling and zero-point motion are left out. Charged cells have Kumagai and Oba's correction, and vertical levels that of Gake et al., both in our own code, with the film's dielectric constants from perturbation theory in r²SCAN, at Γ in one to three of its cells.", "known_error": "In our tests, mostly on vacancies, H and main-group guests in oxides and nitrides, a site's thermodynamic level in HSE06 moved by 0.05 eV in VASP at the same structures (root mean square), by 0.2 in a cell four times as large, and by 0.2 with 60% more starts, which moved a mean of six sites by 0.1. Most hardly moved, and a few by 1 eV or more. Those starts moved HSE06's vertical levels by 0.4 eV, and formation energies in both HSE06 and r²SCAN by 0.2, apart from two sites in Si₃N₄. Where we compared them, HSE06's gaps of such cells lay from about 1.5 eV under measured ones (SiO₂ and AlN) to about 1 over (Nb₂O₅), so whether a level near an edge is in a real film's gap isn't settled.", "check_against_measurements": "In HSE06, eleven vertical levels in amorphous oxides were 0.9 eV from measured absorption, photoemission and detrapping energies (root mean square), which misses our bar of 0.6, though an absorption also has the attraction that these leave out. The error in a change was 1.2 eV, against 2.1 for predicting none. HSE06's thermodynamic levels in two silicate glasses failed against redox potentials in melts: under 80% of pairs were in order, and changes were worse than predicting none. A melt compensates each charge and these cells don't, and the errors follow the defect's charge, by about 1 eV for each unit.", "definitions": "A level is the Fermi level at which two relaxed charges are equal in energy, whatever barrier lies between them. A vertical level keeps the atoms of its first charge, and has no attraction between electron and hole. Each method's edges are its own highest filled and lowest empty levels of the same cell with nothing added. They can be tail states, and they and the film's own traps can lie on the miscoordinated atoms that a fast quench leaves. U is the level at which a charge gains an electron less that at which it loses one. A carrier counts as spread if under about half of it lies in a sphere of 15 atoms' volume. So small a cell can't hold a shallow, hydrogen-like state. A state with no unpaired electron is spin-restricted. Each method has its own state of each charge, which is the lowest that it found, except that one with a spread carrier has to be 0.7 eV lower to count. Charges that weren't tried can be lower, as the film itself can trap further carriers. A bond is any contact within 0.45 Å of the covalent radii's sum that no third atom bridges at over 80°. An atom's spin or share is that in its Voronoi cell.", "charges_tried": ["+2", "+1", "0"], "site": "3 of 6", "the_host_cells_atoms_by_number_of_bonds_in_r2scan": {"O": {"1": 17, "2": 60, "3": 4}, "W": {"5": 13, "6": 14}}, "structure_before_relaxing_made_from_the_r2scan_host": {"lattice_angstrom": [[13.076, 2.743, 0.456], [2.852, 10.944, 2.184], [0.395, 2.059, 14.539]], "positions_angstrom": {"O1": [8.55, 12.13, 15.22], "O2": [10.51, 5.98, 4.17], "O3": [5.85, 3.83, 6.12], "O4": [2.91, 10.72, 3.11], "O5": [12.76, 9.62, 3.88], "O6": [4.72, 9.64, 12.73], "O7": [7.08, 9.39, 11.33], "O8": [12.87, 6.83, 3.3], "O9": [10.05, 4.89, 6.62], "O10": [13.39, 7.77, 11.85], "O11": [3.62, 7.99, 7.64], "O12": [4.78, 4.95, 12.53], "O13": [14.14, 7.93, 5.31], "O14": [7.73, 2.81, 4.44], "O15": [4.32, 8.75, 2.22], "O16": [5.36, 11.27, 7.78], "O17": [4.28, 4.92, 7.91], "O18": [10.1, 7.51, 7.58], "O19": [7.68, 4.61, 8.01], "O20": [5.98, 8.4, 14.82], "O21": [10.49, 11.22, 4.57], "O22": [10.87, 10.92, 14.27], "O23": [13.02, 7.49, 15.55], "O24": [7.53, 10.27, 8.55], "O25": [6.2, 11.68, 1.29], "O26": [10.71, 8.49, 5.16], "O27": [15.04, 8.64, 7.47], "O28": [14.76, 5.8, 6.96], "O29": [2.77, 11.97, 0.78], "O30": [8.43, 6.86, 5.55], "O31": [8.42, 12.11, 6.99], "O32": [10.35, 10.4, 7.93], "O33": [9.4, 5.57, 13.91], "O34": [11.16, 7.65, 13.64], "O35": [6.84, 6.98, 10.2], "O36": [11.23, 9.99, 1.83], "O37": [4.05, 6.64, 10.38], "O38": [4.61, 10.13, 0.04], "O39": [5.66, 3.57, 2.86], "O40": [11.34, 9.56, 16.38], "O41": [10.44, 7.19, 16.1], "O42": [0.83, 9.67, 4.92], "O43": [7.0, 10.67, 13.68], "O44": [9.21, 9.17, 3.04], "O45": [5.45, 9.0, 9.21], "O46": [8.83, 9.38, 15.59], "O47": [13.3, 12.42, 14.07], "O48": [3.81, 6.3, 5.14], "O49": [15.44, 7.12, 3.03], "O50": [1.76, 12.27, 4.91], "O51": [2.87, 2.23, 1.25], "O52": [5.73, 6.54, 6.66], "O53": [5.84, 4.56, 9.98], "O54": [6.24, 2.3, 8.39], "O55": [7.56, 7.81, 7.87], "O56": [4.88, 6.03, 2.67], "O57": [3.48, 8.89, 4.68], "O58": [11.6, 9.11, 10.33], "O59": [13.94, 6.94, 9.09], "O60": [14.42, 9.64, 10.0], "O61": [1.92, 9.33, 0.82], "O62": [5.92, 7.24, 12.45], "O63": [7.08, 13.35, 13.02], "O64": [12.45, 8.51, 8.16], "O65": [5.74, 9.25, 6.57], "O66": [8.31, 8.07, 13.43], "O67": [9.14, 8.62, 9.79], "O68": [13.09, 9.58, 13.94], "O69": [2.41, 6.97, 3.1], "O70": [7.97, 9.53, 5.87], "O71": [7.37, 4.7, 1.19], "O72": [2.16, 5.14, 13.46], "O73": [14.06, 10.79, 16.21], "O74": [3.77, 3.1, 4.56], "O75": [3.19, 10.45, 9.34], "O76": [5.96, 7.81, 4.36], "O77": [6.43, 11.79, 5.38], "O78": [2.98, 10.42, 6.64], "O79": [14.33, 4.87, 4.31], "O80": [12.19, 6.49, 6.43], "O81": [4.96, 5.92, 14.9], "W82": [13.32, 8.36, 10.1], "W83": [6.05, 2.9, 4.58], "W84": [6.25, 8.97, 13.02], "W85": [6.11, 3.97, 8.11], "W86": [6.86, 12.35, 14.35], "W87": [5.43, 5.96, 11.06], "W88": [10.3, 6.44, 6.01], "W89": [4.3, 7.65, 3.67], "W90": [3.29, 2.5, -0.5], "W91": [7.25, 8.71, 9.65], "W92": [13.79, 7.16, 7.08], "W93": [2.29, 10.52, 4.94], "W94": [5.59, 4.89, 1.45], "W95": [12.93, 7.74, 13.76], "W96": [9.77, 10.81, 15.77], "W97": [3.7, 6.34, 6.94], "W98": [1.13, 5.73, 3.07], "W99": [10.63, 8.91, 8.68], "W100": [15.82, 5.36, 3.66], "W101": [10.87, 9.71, 3.89], "W102": [6.96, 7.74, 6.19], "W103": [11.5, 5.9, 2.62], "W104": [9.32, 7.13, 14.56], "W105": [7.03, 10.77, 6.8], "W106": [12.69, 11.17, 15.01], "W107": [3.22, 10.26, 1.34], "W108": [4.17, 9.89, 8.09]}}, "gap_in_hse06_ev": 3.6, "gap_in_r2scan_ev": 2.44, "levels": [{"charges": "+2/+1", "above_valence_edge_in_hse06_ev": 2.04, "below_conduction_edge_in_hse06_ev": 1.56, "above_valence_edge_in_r2scan_ev": 0.93}, {"charges": "+1/0", "above_valence_edge_in_hse06_ev": 0.93, "below_conduction_edge_in_hse06_ev": 2.67, "above_valence_edge_in_r2scan_ev": 0.13}, {"charges": "+2/0", "above_valence_edge_in_hse06_ev": 1.48, "below_conduction_edge_in_hse06_ev": 2.11, "above_valence_edge_in_r2scan_ev": 0.53}], "vertical_levels": [{"from_charge": "+2", "to_charge": "+1", "above_valence_edge_in_hse06_ev": 3.55, "below_conduction_edge_in_hse06_ev": 0.05}, {"from_charge": "+1", "to_charge": "0", "above_valence_edge_in_hse06_ev": 2.65, "below_conduction_edge_in_hse06_ev": 0.95}], "u_by_charge_in_hse06_ev": {"+1": -1.1}, "states_in_hse06": [{"charge": "+2", "unpaired_electrons": 0, "carriers": "bound", "lowest_of_the_charges_tried_at_fermi_levels": "below 1.48 eV", "correction_included_in_hse06_ev": 0.15, "new_bonds_between_anions": ["O8–O40 at 1.41 Å"], "trapped_pairs": [{"what": "two holes, in a new bond", "mainly_on": [{"atom": "O8", "bonds": "O at 1.41, W at 1.96, W at 2.22 Å"}, {"atom": "O40", "bonds": "O at 1.41, W at 2.05 Å"}]}], "other_minima": [{"uncorrected_energy_over_this_in_hse06_ev": 0.62, "unpaired_electrons": 0}], "unpaired_electrons_tried_in_either_method": [0], "starts": {"HSE06": 2, "r²SCAN": 12}, "largest_force_ev_per_angstrom": 0.037, "relaxed_positions_of_atoms_that_moved_over_0.15_angstrom": {"O1": [8.64, 12.28, 14.78], "O2": [10.74, 5.82, 4.35], "O3": [5.7, 3.56, 6.15], "O4": [2.55, 10.41, 3.14], "O5": [12.73, 9.78, 3.78], "O6": [4.7, 9.46, 12.72], "O8": [12.52, 7.19, 3.14], "O9": [9.97, 5.21, 6.87], "O11": [3.61, 7.83, 7.72], "O14": [7.72, 2.44, 4.62], "O16": [5.06, 11.21, 7.84], "O18": [10.11, 7.91, 7.44], "O19": [7.68, 4.14, 7.93], "O22": [11.08, 10.84, 14.19], "O23": [13.14, 7.41, 15.7], "O24": [7.33, 10.36, 8.45], "O25": [6.45, 11.69, 1.28], "O26": [10.61, 8.54, 4.93], "O29": [2.75, 11.92, 0.93], "O31": [8.04, 12.13, 6.69], "O32": [10.48, 10.68, 8.08], "O33": [9.47, 5.73, 14.04], "O34": [11.28, 7.72, 13.83], "O36": [11.22, 9.93, 1.65], "O38": [4.61, 10.23, 0.22], "O39": [5.82, 3.73, 3.04], "O40": [11.84, 9.47, 16.79], "O41": [10.6, 7.25, 16.28], "O42": [0.76, 9.11, 5.12], "O44": [9.19, 9.52, 2.78], "O46": [9.23, 9.55, 15.6], "O47": [13.46, 12.36, 13.86], "O49": [15.1, 7.14, 2.83], "O50": [1.41, 11.81, 4.93], "O51": [3.06, 2.29, 1.25], "O54": [5.98, 2.1, 8.53], "O60": [14.4, 9.57, 10.15], "O61": [1.92, 9.25, 0.69], "O62": [6.13, 7.22, 12.43], "O63": [6.74, 13.39, 12.9], "O64": [12.48, 8.65, 8.25], "O65": [5.57, 9.17, 6.63], "O66": [8.43, 8.17, 13.54], "O67": [9.11, 8.85, 9.71], "O68": [13.34, 9.49, 14.02], "O70": [7.67, 9.63, 5.75], "O71": [7.52, 4.88, 1.35], "O72": [2.31, 5.0, 13.46], "O73": [14.14, 11.03, 16.17], "O74": [3.19, 3.09, 4.32], "O75": [3.0, 10.24, 9.44], "O77": [5.74, 11.7, 5.4], "O78": [2.77, 10.18, 6.73], "O79": [13.61, 5.08, 3.75], "O80": [12.15, 6.67, 6.5], "O81": [5.24, 5.84, 14.97], "W85": [6.05, 3.74, 8.15], "W86": [6.77, 12.41, 14.25], "W87": [5.59, 6.0, 11.0], "W88": [10.3, 6.62, 6.04], "W90": [3.49, 2.49, -0.54], "W93": [2.1, 10.1, 5.05], "W95": [13.04, 7.66, 13.85], "W96": [9.85, 11.16, 15.53], "W98": [1.08, 5.88, 3.1], "W99": [10.68, 9.13, 8.7], "W100": [15.34, 5.36, 3.42], "W101": [10.83, 9.82, 3.75], "W103": [11.67, 5.45, 2.81], "W104": [9.43, 7.29, 14.67], "W105": [6.65, 10.8, 6.72], "W106": [12.9, 11.15, 14.87], "W107": [3.11, 10.15, 1.43], "W108": [4.02, 9.75, 8.21]}}, {"charge": "+1", "unpaired_electrons": 1, "carriers": "bound", "correction_included_in_hse06_ev": 0.06, "atoms_with_most_spin": [{"atom": "O66", "spin": 0.87, "bonds": "W at 1.95, W at 2.49 Å"}], "other_minima": [{"uncorrected_energy_over_this_in_hse06_ev": 0.41, "unpaired_electrons": 1}, {"uncorrected_energy_over_this_in_hse06_ev": 0.58, "unpaired_electrons": 1}], "unpaired_electrons_tried_in_either_method": [1], "starts": {"HSE06": 6, "r²SCAN": 8}, "largest_force_ev_per_angstrom": 0.052, "relaxed_positions_of_atoms_that_moved_over_0.15_angstrom": {"O1": [8.65, 12.01, 14.97], "O4": [2.66, 10.58, 3.08], "O6": [4.57, 9.51, 12.71], "O18": [10.1, 7.67, 7.5], "O19": [7.7, 4.46, 8.06], "O21": [10.41, 11.2, 4.3], "O22": [11.04, 10.84, 14.12], "O25": [6.48, 11.66, 1.32], "O26": [10.63, 8.51, 5.02], "O36": [11.21, 9.82, 1.66], "O38": [4.66, 10.24, 0.18], "O39": [5.83, 3.73, 2.93], "O40": [11.35, 9.4, 16.31], "O41": [10.49, 6.98, 16.1], "O42": [0.75, 9.68, 5.06], "O44": [9.22, 9.08, 2.8], "O46": [9.03, 9.25, 15.26], "O47": [13.49, 12.32, 13.99], "O61": [1.95, 9.24, 0.68], "O62": [6.07, 7.25, 12.49], "O66": [8.46, 8.2, 13.36], "O68": [13.25, 9.49, 13.88], "O72": [2.25, 4.95, 13.41], "W96": [9.89, 10.77, 15.54], "W101": [10.82, 9.68, 3.72], "W106": [12.86, 11.06, 14.88]}}, {"charge": "0", "unpaired_electrons": 0, "lowest_of_the_charges_tried_at_fermi_levels": "above 1.48 eV", "unpaired_electrons_tried_in_either_method": [0], "starts": {"HSE06": 2, "r²SCAN": 4}, "largest_force_ev_per_angstrom": 0.025, "relaxed_positions_of_atoms_that_moved_over_0.15_angstrom": {"O1": [8.61, 12.18, 15.07], "O4": [2.77, 10.65, 3.1], "O9": [10.03, 5.03, 6.7], "O14": [7.75, 2.75, 4.58], "O18": [10.1, 7.68, 7.5], "O19": [7.68, 4.42, 8.05], "O32": [10.42, 10.5, 8.05], "O39": [5.8, 3.67, 2.95], "O44": [9.2, 9.31, 2.95], "O54": [6.11, 2.23, 8.49]}}]}